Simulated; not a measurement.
{"formula": "Tl2CaCeSe4", "space_group": "P2/m", "property": "electric field gradients and quadrupole couplings", "method": {"name": "r²SCAN+rVV10", "program": "dft", "known_error": "In our tests on 74 crystals, 83 quadrupole couplings of various elements lay typically 10% from the measured ones, and within 25% four times in five, though small ones can be far off."}, "notes": ["The gradients are for atoms at rest. Vzz is the tensor's principal value of largest size. A coupling is the size of eQVzz/h, for the isotope's tabulated quadrupole moment Q (Stone, IAEA, INDC(NDS)-0833, 2021). A site's number counts its element's sites in the structure's order.", "Spin–orbit coupling is left out, which can move the gradients at and beside Tl and Ce. In our tests it moved some heavy elements' by next to nothing, and Bi's in Bi₂Se₃ by over half.", "We haven't compared a gradient at Tl1 and Tl2 with measurement, so the known error doesn't cover it.", "The remaining notes are on the crystal's structure and ground state.", "r²SCAN leaves the 4f electron of trivalent Ce at the Fermi level, which can make an insulator a metal. A partly filled 4f shell has several states in r²SCAN, and a calculation can end in one that is up to 0.1 eV per atom above the lowest.", "The ground state's two gaps alone don't show whether spin–orbit coupling has inverted the bands.", "With spin–orbit coupling a gap in r²SCAN+rVV10 is usually too narrow, unless the bands are inverted, so it needn't be nearer the real one than the gap without."], "caution": "Some of these results are doubtful; see the notes after them.", "structure": {"cell": {"a": 7.247, "b": 4.258, "c": 7.977, "beta": 107.78}, "sites": [["Tl", "1a", 0, 0, 0], ["Tl", "1e", 0.5, 0.5, 0], ["Ca", "1f", 0, 0.5, 0.5], ["Ce", "1g", 0.5, 0, 0.5], ["Se", "2m", 0.2486, 0, 0.7086], ["Se", "2n", 0.2722, 0.5, 0.2908]], "relaxed_in": "r²SCAN+rVV10", "starting_structure": "a calculated one from the Alexandria database"}, "values": {"sites": {"Tl1": {"Vzz_1e21_V_per_m2": -5.51, "asymmetry": 0.3}, "Tl2": {"Vzz_1e21_V_per_m2": -5.83, "asymmetry": 0.3}, "Ca": {"Vzz_1e21_V_per_m2": 0.75, "asymmetry": 0.13, "Vzz_axis": "along c", "isotope": "43Ca", "quadrupole_coupling_size_MHz": 0.735, "highest_NQR_line_MHz": 0.157}, "Ce": {"Vzz_1e21_V_per_m2": null}, "Se1": {"Vzz_1e21_V_per_m2": 4.45, "asymmetry": 0.04}, "Se2": {"Vzz_1e21_V_per_m2": 4.35, "asymmetry": 0.49}}}, "ground_state": {"method": "r²SCAN+rVV10", "program": "dft", "energy_above_hull_meV_per_atom": 23, "magnetic_order": "none"}, "notes_on_the_results": {"notes": ["In 10²¹ V/m², Vzz comes out as +6.92 (asymmetry 0.98) at Ce. That isn't given as a value, since the f shell may be partly filled, and this calculation can't be relied on for which of its orbitals are filled.", "Where the asymmetry is near 1, Vzz's sign and axis say little.", "The remaining notes are on the crystal's structure and ground state.", "In r²SCAN+rVV10, a gap as narrow as this crystal's is often half the real one, or less.", "Its Ce comes out tetravalent, with no moment, which is doubtful in a compound without N, O, F or Cl: in our tests Ce was trivalent in all 30 such compounds that had a gap and a measured structure, though most of their formulas ask for that. So the real crystal, if it exists, may have moments on Ce, and then a narrower gap or none, whatever the method's usual error."]}, "run_times": {"this_property": ["r²SCAN+rVV10 single point with electric field gradients (8 atoms, 168 k-points): 52 s on 4 vCPUs (Intel Xeon)."]}}